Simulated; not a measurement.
{"formula": "MgGeSb2", "space_group": "I-42d", "property": "surface energy and band edges", "of": {"face": "(1 0 1)", "termination": "half a plane of Sb, with Mg at 0.71 Å beneath it as cut"}, "method": {"name": "r²SCAN+rVV10 on a slab", "program": "dft"}, "notes": ["The cut leaves half of one plane on each side, and a face that ends in a whole plane can have very different values.", "The cut breaks 6.8 Mg–Sb (2.81 Å) and 2.3 Ge–Sb (2.64 Å) bonds per nm², for the two new faces together.", "The slab is bare and stoichiometric. A learned potential (PET-OMat) chose its cut and starting positions, from which r²SCAN+rVV10 relaxed it, with its middle held.", "The values leave out spin–orbit coupling.", "The remaining notes are on the crystal's structure and ground state.", "Without spin–orbit coupling, a narrow gap in r²SCAN+rVV10 of a compound of Sb, Te, Hg or Tl can be too wide as well as too narrow.", "With spin–orbit coupling a gap in r²SCAN+rVV10 is usually too narrow, so it needn't be nearer the real one than the gap without."], "caution": "Some of these results are doubtful; see the notes after them.", "structure": {"cell": {"a": 6.41, "c": 12.089}, "sites": [["Mg", "4a", 0, 0, 0], ["Ge", "4b", 0, 0, 0.5], ["Sb", "8d", 0.2717, 0.25, 0.125]], "relaxed_in": "r²SCAN+rVV10", "starting_structure": "a calculated one from the Alexandria database", "slab": {"atoms": 64, "thickness_A": 22.7, "surface_cell": {"a": 6.41, "b": 13.68, "gamma": 90.0}}}, "values": {"surface_energy_J_per_m2": null, "ionisation_energy_eV": null, "electron_affinity_eV": null}, "ground_state": {"method": "r²SCAN+rVV10", "program": "dft", "energy_above_hull_meV_per_atom": 94, "magnetic_order": "none"}, "notes_on_the_results": {"notes": ["More than 3.5 Å below the face, neighbouring atoms move 0.5 Å against each other as the slab relaxes, so it may no longer be a piece of this crystal. So its figures are unreliable, and none is given as a value."], "on_the_method": {"known_error": "None applies, since it gives no value."}}, "run_times": {"this_property": ["The learned potential PET-OMat, first guess at the structure, which DFT may not use (8 atoms): 10 s on 4 vCPUs (AMD EPYC).", "The learned potential PET-OMat, screening and relaxations of candidate slabs, 4 runs (at most 128 atoms): from 61 s (1 face) to 8.1 min (13 faces) on 16 vCPUs (AMD EPYC), summing to 12 min.", "r²SCAN+rVV10 single point, 29 runs: from 9 s (24 atoms, 9 k-points, cell with vacuum) to 3.4 min (64 atoms, 40 k-points, cell with vacuum) on 16 vCPUs (AMD EPYC), summing to 28 min.", "r²SCAN+rVV10 single point, 4 runs: from 16 s (8 atoms, 128 k-points) to 33 s (16 atoms, 90 k-points) on 4 vCPUs (AMD EPYC), summing to 91 s.", "r²SCAN+rVV10 relaxation in a fixed cell, 11 runs (cell with vacuum): from 23 s (24 atoms, 9 k-points, 6 steps) to 2.6 min (24 atoms, 30 k-points, 13 steps) on 16 vCPUs (AMD EPYC), summing to 16 min.", "r²SCAN+rVV10 single point with band energies, 4 runs (cell with vacuum): from 66 s (40 atoms, 16 k-points, bands at 20 k-points) to 3.0 min (64 atoms, 12 k-points, bands at 17 k-points) on 16 vCPUs (AMD EPYC), summing to 8.6 min.", "r²SCAN+rVV10 single point with band energies (8 atoms, 75 k-points, bands at 1 k-point): 7 s on 4 vCPUs (AMD EPYC).", "HSE06 single point with band energies (8 atoms, 75 k-points, bands at 3 k-points): 30 s on 16 vCPUs (AMD EPYC).", "HSE06 single point, 4 runs (cell with vacuum): from 87 s (24 atoms, 9 k-points) to 6.0 min (48 atoms, 6 k-points) on 16 vCPUs (AMD EPYC), summing to 14 min.", "Together these used 21 vCPU-hours.", "These runs were for 7 cuts of its faces together."]}}